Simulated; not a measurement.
{"formula": "LaAuS2", "space_group": "C2/m", "property": "effective masses", "method": {"name": "r²SCAN+rVV10 without spin–orbit coupling or phonons, as the bare bands' conductivity masses, averaged over each edge's carriers at 300 K", "program": "The DFT code and BoltzTraP2 26.3.1", "known_error": "In our tests against HSE06 with spin–orbit coupling, r²SCAN's mean masses were 8% off for the electrons of 12 semiconductors and 13% off for the holes of nine, which were mostly too light."}, "notes": ["A carrier's mass is the harmonic mean over directions.", "The distance to the next band is the least at one k-point, among the states within 0.1 eV of the edge.", "Spin–orbit coupling on its heavy atoms can change the masses markedly.", "Coordinates of k are in the reciprocal axes of the conventional cell.", "The remaining notes are on the crystal's structure and ground state.", "The gap in r²SCAN+rVV10 is typically 20 to 30% too narrow, by our tests."], "caution": "The crystal's structure or ground state is in some doubt; see the notes after the results.", "structure": {"cell": {"a": 7.478, "b": 4.568, "c": 6.902, "beta": 111.32}, "sites": [["La", "2a", 0, 0, 0], ["Au", "2c", 0, 0, 0.5], ["S", "4i", 0.2761, 0, 0.7888]], "relaxed_in": "r²SCAN+rVV10", "starting_structure": "a calculated one from the Alexandria database"}, "values": {"electron_mass_mₑ": 0.41, "electron_masses_by_direction_mₑ": {"along [101]": 0.18, "along b": 0.9, "at 4° from [10−1]": 1.7}, "electron_density_of_states_mass_mₑ": 0.64, "effective_density_of_conduction_states_at_300_K_per_cm3": 1.3e+19, "conduction_bottom_at": "zone-boundary point k = (1, 0, 0)", "distance_to_the_next_conduction_band_eV": 1.44, "hole_mass_mₑ": 1.1, "hole_masses_by_direction_mₑ": {"at 9° from the normal to the ab plane": 0.58, "along b": 1.7, "at 9° from a": 1.9}, "hole_density_of_states_mass_mₑ": 2.0, "effective_density_of_valence_states_at_300_K_per_cm3": 7.2e+19, "valence_top_at": "near k = (0.83, 0, 0.09)", "distance_to_the_next_valence_band_eV": 0.03}, "ground_state": {"method": "r²SCAN+rVV10", "program": "dft", "energy_above_hull_meV_per_atom": 141, "magnetic_order": "none"}, "notes_on_the_results": {"notes": ["The remaining notes are on the crystal's structure and ground state.", "Another structure of this formula, one from Alexandria in space group Pnnm, lies 83 meV per atom below the crystal."]}, "run_times": {"this_property": ["r²SCAN+rVV10 single point with band energies, 6 runs (4 atoms, 84 k-points): from 6 s (bands at 1 k-point) to 23 s (bands at 320 k-points) on 4 vCPUs (Intel Xeon), summing to 79 s.", "BoltzTraP2, band interpolation and Boltzmann transport (4 atoms, 3 bands, 645 irreducible k-points): 12 s on 4 vCPUs (AMD EPYC).", "Together these used 6.1 vCPU-minutes."]}}